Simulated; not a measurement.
{"guest": "In", "face": "hexagonal MoSi₂(10-11)", "about": "In in place of Mo, from the face inwards. That bears on whether it gathers at the face of a growing film of MoSi2, or is buried in it. The face was cut from the crystal with a = 4.61, c = 6.60 Å, with Si outermost.", "method": "Plane-wave PAW DFT in VASP 6.6.1, with its usual datasets at 450 eV. rev-vdW-DF2 made the structures, from the proposals of the learned potential PET-MAD. RPBE, BEEF-vdW and r²SCAN+rVV10 are single points on those, with all lengths scaled to each one's own lattice. The face is an ideal one, in a small cell with no other defect, and energies are electronic unless they say otherwise. The slab is Mo18Si40, 10.2 Å thick with its lowest 18 atoms held, in a cell of 0.71 nm² by 23.8 Å. Its k-mesh is 3×3 for structures and 4×4 shifted for energies, which are extrapolated from a Gaussian smearing of 0.2 eV, and have a dipole correction. The slab's runs have no spin, and each state was tested for a magnet from one start in rev-vdW-DF2. Against rev-vdW-DF2's, lengths are +0.5% in RPBE, +0.0% in BEEF-vdW, -0.5% in r²SCAN+rVV10. The guest is counted from InH3 less 3/2 H2, in the gas, and the atom that it replaces from solid Mo, which needn't be in equilibrium with this compound.", "search": "One Mo atom was replaced in each of 4 of its planes. At each site, PET-MAD relaxed 32 starts up to 1.5 Å off the site, and DFT the lowest one or two that stayed within 2.4 Å of it and left the other atoms on theirs. Any structure in which whole planes of the film had slid was set aside, even if lower, since these values are for the unfaulted film. The guest may be lower between the atoms, on top of the face, or where a neighbour has filled the site, none of which is sought here, and nor is any barrier.", "known_errors": ["Our check against measurements, mostly quoted ones, had only lone atoms in pure metals, with no halogen and only two on a lattice site. It added the interstitials' zero-point energies. For the deepest H's energy against the enthalpy of solution in the bulk, in 14 cases (H), rev-vdW-DF2 was off by a mean 0.11 eV (24% of their mean size), and by 21% in the changes between them, which met our mark. The first figure is 42% in RPBE, 52% in BEEF-vdW and 23% in r²SCAN+rVV10. For the face's state against the deepest, beside the enthalpy of segregation, in 15 cases (C, S, Si and H), rev-vdW-DF2 was off by a mean 0.29 eV (23% of their mean size), and by 56% in the changes between them, which missed our mark. The first figure is 25% in RPBE, 25% in BEEF-vdW and 30% in r²SCAN+rVV10. Those on a lattice site were off by 0.70 eV (50%) and 0.75 eV (79%), against measurements that we had marked beforehand as weak.", "In random samples, the differences between a case's states and tops moved by a mean 0.01 eV (1% of their mean size) and at most 0.10 eV, in 174 cases, with two more k-points each way in rev-vdW-DF2. Lone atoms' formation energies then moved by a mean 0.01 eV (1% of their mean size) and at most 0.14 eV, in 171 cases. The Bader charges' grid wasn't tested.", "Our DFT code, a second code with its own datasets, differed on the energies between states and tops by a mean 0.02 eV (1% of their mean size) and at most 0.14 eV, in 122 cases, and in r²SCAN+rVV10 by a mean 0.02 eV (1% of their mean size) and at most 0.15 eV, in 122 cases. It didn't repeat the formation energies.", "On lattice sites, a larger slab moved those differences in rev-vdW-DF2 by a mean 0.11 eV (13% of their mean size) and at most 0.53 eV, in 18 cases, and the formation energies by a mean 0.09 eV (5% of their mean size) and at most 0.59 eV, in 20 cases.", "Between the atoms, a larger slab moved those differences in rev-vdW-DF2 by a mean 0.08 eV (4% of their mean size) and at most 0.37 eV, in 9 cases, and the formation energies by a mean 0.05 eV (4% of their mean size) and at most 0.20 eV, in 9 cases.", "With three times the starts, on the same potential, 1 of 119 states and 1 of 15 tops were new or over 0.05 eV lower."], "sites": [{"site_under_the_outermost_atoms_Å": 1.2, "the_guest_lies": "beside or over the vacancy, rather than in it", "formation_energy_eV": {"rev-vdW-DF2": -0.72, "RPBE": -0.21, "BEEF-vdW": -0.46, "r²SCAN+rVV10": -0.52, "range": "0.51 eV, 107% of their mean size", "signs": "agree"}, "energy_over_that_at_4.6_Å_eV": {"rev-vdW-DF2": -3.19, "RPBE": -3.17, "BEEF-vdW": -3.28, "r²SCAN+rVV10": -3.3, "range": "0.13 eV, 4% of their mean size", "signs": "agree"}, "in_rev-vdW-DF2": {"move_off_the_site_Å": 1.38, "height_over_the_clean_face's_outermost_atoms_Å": 0.06, "nearest_neighbours_Å": {"Si": [2.73, 2.74, 2.85, 3.08, 3.21], "Mo": [3.13]}, "bader_charge_e": 0.36, "largest_move_of_a_film_atom_Å": 0.44, "it_and_its_neighbours_Å": "In 0.00 0.00 0.06; Si -0.53 -2.67 0.12; Si 1.65 2.13 -0.46; Si -1.78 2.23 0.07; Si 0.85 -1.83 -2.26; Mo 2.62 -0.08 -1.66; Si -2.93 -0.49 -1.15"}}, {"site_under_the_outermost_atoms_Å": 1.7, "the_guest_lies": "beside or over the vacancy, rather than in it", "formation_energy_eV": {"rev-vdW-DF2": -0.42, "RPBE": 0.1, "BEEF-vdW": -0.09, "r²SCAN+rVV10": -0.22, "range": "0.52 eV, 251% of their mean size", "signs": "differ"}, "energy_over_that_at_4.6_Å_eV": {"rev-vdW-DF2": -2.88, "RPBE": -2.86, "BEEF-vdW": -2.91, "r²SCAN+rVV10": -3.0, "range": "0.14 eV, 5% of their mean size", "signs": "agree"}, "in_rev-vdW-DF2": {"move_off_the_site_Å": 1.99, "height_over_the_clean_face's_outermost_atoms_Å": 0.23, "nearest_neighbours_Å": {"Si": [2.64, 2.74, 2.88, 3.15], "Mo": [2.92]}, "bader_charge_e": 0.37, "largest_move_of_a_film_atom_Å": 0.74, "it_and_its_neighbours_Å": "In 0.00 0.00 0.23; Si 0.54 -2.51 -0.40; Si 2.01 1.86 0.29; Si -1.30 2.52 -0.30; Mo -2.53 0.38 -1.19; Si -1.19 -1.60 -2.22"}}, {"site_under_the_outermost_atoms_Å": 2.4, "the_guest_lies": "in the site", "formation_energy_eV": {"rev-vdW-DF2": 1.86, "RPBE": 2.42, "BEEF-vdW": 2.23, "r²SCAN+rVV10": 2.16, "range": "0.56 eV, 26% of their mean size", "signs": "agree"}, "energy_over_that_at_4.6_Å_eV": {"rev-vdW-DF2": -0.6, "RPBE": -0.54, "BEEF-vdW": -0.59, "r²SCAN+rVV10": -0.63, "range": "0.09 eV, 15% of their mean size", "signs": "agree"}, "in_rev-vdW-DF2": {"move_off_the_site_Å": 0.18, "height_over_the_clean_face's_outermost_atoms_Å": -2.23, "nearest_neighbours_Å": {"Si": [2.68, 2.72, 2.72, 2.73, 2.76, 2.77, 2.78, 2.82, 3.03, 3.15], "Mo": [3.08, 3.15, 3.16, 3.22]}, "bader_charge_e": 0.37, "largest_move_of_a_film_atom_Å": 0.53, "it_and_its_neighbours_Å": "In 0.00 0.00 -2.23; Si 1.30 0.31 0.09; Si -2.62 0.41 -2.83; Si -1.16 -0.68 0.14; Si -1.23 -1.66 -4.02; Si 2.66 0.71 -2.09; Si 1.36 -2.12 -3.40; Si 0.00 2.51 -3.43; Si 1.35 0.33 -4.69; Si 0.06 -2.63 -0.73; Mo 1.12 2.67 -1.19; Si -1.32 2.37 -0.64; Mo -1.16 0.82 -5.04; Mo 2.44 -1.71 -1.18; Mo -2.46 -2.03 -1.78"}}, {"site_under_the_outermost_atoms_Å": 4.6, "the_guest_lies": "in the site", "formation_energy_eV": {"rev-vdW-DF2": 2.46, "RPBE": 2.96, "BEEF-vdW": 2.82, "r²SCAN+rVV10": 2.79, "range": "0.50 eV, 18% of their mean size", "signs": "agree"}, "in_rev-vdW-DF2": {"move_off_the_site_Å": 0.11, "height_over_the_clean_face's_outermost_atoms_Å": -4.45, "nearest_neighbours_Å": {"Si": [2.69, 2.69, 2.75, 2.76, 2.78, 2.83, 2.85, 2.88, 2.88, 2.94], "Mo": [3.08, 3.11, 3.14, 3.18]}, "bader_charge_e": 0.43, "largest_move_of_a_film_atom_Å": 0.34, "it_and_its_neighbours_Å": "In 0.00 0.00 -4.45; Si 1.89 1.83 -3.93; Si -2.59 -0.72 -4.57; Si 1.94 -0.56 -2.58; Si -1.16 -0.29 -6.94; Si -0.05 -2.52 -3.28; Si 0.02 2.52 -5.75; Si 1.44 -2.09 -5.75; Si -1.41 2.21 -3.26; Si 1.40 0.50 -6.92; Si -1.37 -0.35 -1.88; Mo 0.52 1.38 -1.75; Mo -1.09 -2.66 -5.65; Mo 3.07 -0.24 -5.09; Mo -2.45 1.67 -5.61"}}], "doubts": ["Some of these results are doubtful; see the notes after them."], "notes_on_the_results": {"doubts": ["The state at 2.4 Å isn't the lowest that was found. A structure with one of the film's atoms moved by over 1.5 Å lies 2.07 eV lower, in rev-vdW-DF2 on the structures' mesh, and such structures weren't sought for themselves."]}, "run_times": ["rev-vdW-DF2 single points on a crystal at several volumes in VASP, 2 runs (1 to 9 atoms): 353 to 502 s each on 16 vCPUs (AMD EPYC, Intel Xeon).", "RPBE single points on a crystal at several volumes in VASP, 2 runs (1 to 9 atoms): 25 to 166 s each on 16 vCPUs (AMD EPYC, Intel Xeon).", "BEEF-vdW single points on a crystal at several volumes in VASP, 2 runs (1 to 9 atoms): 420 to 733 s each on 16 vCPUs (AMD EPYC).", "r²SCAN+rVV10 single points on a crystal at several volumes in VASP, 2 runs (1 to 9 atoms): 94 to 584 s each on 16 vCPUs (AMD EPYC).", "a search with the learned potential PET-MAD, 5 runs (58 atoms): 40 to 131 s each on 16 vCPUs (AMD EPYC).", "rev-vdW-DF2 relaxation of a slab in VASP, with the learned potential PET-MAD choosing the steps, 8 runs (58 atoms): 481 to 1,415 s each on 16 vCPUs (AMD EPYC, Intel Xeon).", "rev-vdW-DF2 single point on a slab in VASP, with Bader's charges by critic2, 5 runs (58 atoms): 421 to 612 s each on 16 vCPUs (AMD EPYC).", "RPBE, BEEF-vdW and r²SCAN+rVV10 single points on a slab in VASP, 5 runs (58 atoms): 1,697 to 2,448 s each on 16 vCPUs (AMD EPYC, Intel Xeon).", "rev-vdW-DF2 test for spin in VASP, 5 runs (58 atoms): 822 to 1,247 s each on 16 vCPUs (AMD EPYC, Intel Xeon).", "rev-vdW-DF2 relaxation of a molecule, and its single points in four functionals, in VASP, 2 runs (2 to 4 atoms): 132 to 344 s each on 16 vCPUs (AMD EPYC)."]}